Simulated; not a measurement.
{"formula": "SrPdPtIn", "space_group": "R3m", "property": "optical response and colour of a metal", "method": {"name": "r²SCAN", "program": "dft", "known_error": "In our tests on 21 metals, its reflectance near 633 nm missed the measured one by 4 percentage points in the median, but by 19 to 28 in copper, TiN and AuAl₂, and in an earlier test by 38 in VN."}, "notes": ["The spectrum is that of independent particles, without local fields or spin–orbit coupling. The free electrons' damping isn't calculated, but taken as 0.1 eV. The transitions between bands are smeared by 0.1 eV, and their lifetimes, which would smooth peaks and dips, are left out.", "The lowest plasmon is taken as the first energy at which ε₁ rises through zero with an ε₂ under 2, or under 5 if that zero is sharp. The strongest peak of energy loss can lie far higher. Over 8 eV ε₁ often grazes zero, so the plasmon can be many eV wide, and another zero could have counted. Its energy hasn't been tested against measurement."], "structure": {"cell": {"a": 4.622, "c": 15.538}, "sites": [["Sr", "3a", 0, 0, 0], ["Pd", "3a", 0, 0, 0.1974], ["Pt", "3a", 0, 0, 0.8004], ["In", "3a", 0, 0, 0.4959]], "relaxed_in": "r²SCAN", "starting_structure": "a calculated one from the Alexandria database"}, "values": {"unscreened_plasma_energy_of_free_electrons_eV": 5.28, "least_unscreened_plasma_energy_over_polarisations_eV": 3.08, "polarisation_of_plasmon_and_onset": "across c", "lowest_plasmon_eV": 9.98, "interband_onset_eV": null, "reflectance_percent": {"450 nm": 44, "550 nm": 55, "633 nm": 55, "650 nm": 55}, "permittivity_at_633_nm": {"ε1": -5.8, "ε2": 7.7}, "interband_ε2": {"0.5 eV": 71, "0.75 eV": 39, "1 eV": 16, "1.25 eV": 8.7, "1.5 eV": 6.2, "2 eV": 7.3, "3 eV": 6.4, "5 eV": 3.8}, "plasmonic_quality_−ε1/ε2_at_633_nm": 0.76, "colour_CIELAB": {"L*": 79, "a*": -4, "b*": 9, "C*": 10}, "sunlight_absorbed_by_an_opaque_piece_percent": 37, "daylight_through_a_10_nm_film_percent": 43, "width_of_hyperbolic_range_eV": 0.0, "absorption_of_a_small_sphere_in_water_um2_per_um3": {"400 to 700 nm": 28, "700 to 1350 nm": 7.4}, "mean_interband_ε2_from_800_to_2500_nm": 24}, "ground_state": {"method": "r²SCAN", "program": "dft", "energy_above_hull_meV_per_atom": 62, "magnetic_order": "none"}, "notes_on_the_results": {"notes": ["A reflectance is a flat surface's at normal incidence, and the colour is that of its mirror reflection in daylight. They and ε are means over polarisations. The film is free-standing, and the sunlight is AM1.5G. The sphere is far smaller than the wavelength, and a value for a range is a mean over photon energy.", "The crystal is so anisotropic that the film is calculated from the whole tensor of ε, and not from its mean. The film's value is the daylight that passes through flat grains which are much wider than the wavelength, averaged over all their orientations, for unpolarised light that falls face on. A single crystal 10 nm thick would pass 38 to 49%, depending on its orientation. A film whose grains are far smaller than its thickness would pass 44%, by Bruggeman's effective medium. We haven't tested either model of the grains against a measured film, and grains of a size between them can give a value outside both.", "The free electrons' plasma energy is 5.28 eV (6.1 across c and 3.1 along c). The plasmon is given for light polarised across c, where the crystal conducts best. That polarisation's ε₁ first rises through zero at 6.62 eV, but with an ε₂ of 2.4 that is too damped to count as a plasmon. With such a loss a zero counts only if its width is under a fifth of its energy, and this one's width is 3.40 eV. The lowest zero that is sharp, or has little loss, is the plasmon at 9.98 eV.", "For light polarised across c, the ε₂ of the transitions between bands is already over 1 at 0.3 eV, the lowest energy that is looked at, so no onset is given. A clear window, in which it stays under 1 just above the plasmon, is looked for only where the plasmon lies under 5 eV.", "At 633 nm, by axis, ε is −11 + 9.1i across c and 3.8 + 4.9i along c. Depending on the polarisation, it reflects 70% across c and 23% along c, a contrast of 47 points.", "Between 0.5 and 5 eV, a small sphere of it in water absorbs with its most prominent peak at 4.52 eV, where its cross-section for each volume is 97 μm² per μm³ and ε is −1.9 + 3.2i for the polarisation that absorbs most. The sphere's plasmon needs ε₁ near −3.5 and a small ε₂.", "From 1.55 eV to 6.62 eV, ε₁ is negative for one polarisation and positive for another. But to count as hyperbolic it has to be larger in size than ε₂ in both, and no such range is 0.05 eV wide. Within that stretch it comes nearest at 2.16 eV, where ε is −9.4 + 8.1i across c and 5.2 + 5.6i along c."]}, "run_times": {"this_property": ["r²SCAN single point with independent-particle optics (4 atoms, 675 k-points, 74 bands, k·p interpolation between the k-points): 70 s on 4 vCPUs (AMD EPYC)."]}}